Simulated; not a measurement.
{"material": "monolayer MoTe₂ on Ni(111)", "family": "contacts to monolayer semiconductors", "design": {"channel": "MoTe2", "contact": "Ni", "face": null}, "system": "monolayer MoTe₂ on Ni(111)", "channel": "MoTe₂", "contact": "Ni", "contact_structure": "fcc", "contact_face": "(111)", "method": "One unstrained sheet on a slab of the contact, relaxed in r²SCAN+rVV10 by our DFT code, with 0.1 eV of Gaussian smearing, from a structure that the learned potential PET-MAD had chosen and relaxed. The free sheet's HSE06 band edges, with spin–orbit shifts from r²SCAN in VASP, are placed by the electrostatic potential at the sheet's innermost atoms. The values are the cells' weighted mean.", "check_against_measurements": {"summary": "Against published spectra of 18 monolayers on clean conductors (such as those of Bruix et al.), hole barriers were 0.20 eV off (root mean square, and 0.64 at worst), and the change from one channel to another 0.13 eV off, while three monolayer transistors' electron barriers (Xing et al. and Liu et al.) were 0.16 to 0.63 eV under the calculated ones. The change from one contact to another is much less sure: in those spectra it was 0.23 eV off, no better than predicting no change (0.20), and in devices, mostly of thicker flakes that were calculated as one sheet, it was 0.34 eV off against 0.42, a gain that rests on one laboratory's series, with only 5 of 14 large calculated changes measured at half their size or more. One more measured contact gave no result, as its relaxation didn't settle. A later comparison, with one spectrum each of MoSSe, WSSe, PtTe₂, phosphorene, arsenene and PbI₂ (such as that of Sakano et al.), was worse: their hole barriers were 0.38 eV off (0.73 for phosphorene), and a change of channel 0.41 eV, against 0.73 for predicting none. Beyond those, only the dichalcogenides of Mo and W, PtSe₂, InSe and GaSe were compared. The other properties, the metallic compounds and most of the other contacts weren't.", "properties": {"electron barrier": {"bar": "missed, with an error of 0.23 eV in a change of contact in spectra, against 0.20 for predicting no change, though it met the bar in devices and, over all the spectra, for a change of channel", "least_change_taken_as_resolved": "0.45 eV"}, "hole barrier": {"bar": "missed, with an error of 0.23 eV in a change of contact in spectra, against 0.20 for predicting no change, though it met the bar in devices and, over all the spectra, for a change of channel", "least_change_taken_as_resolved": "0.45 eV"}}, "failed": {"a barrier's change between two contacts, against spectra": "an error in a change of 0.23 eV, against a bar of 0.40 and 0.20 for predicting no change, though it beat that against devices"}}, "limits": "This is an ideal, clean and static contact to an undoped sheet, unlike a metal that is evaporated straight onto one. The free sheet's edges are moved rigidly, which leaves out the contact's screening of the gap and the mixing of their states. Barriers read from transistors can be far lower. Only pure Fe, Co and Ni have spin, and no charge density wave is looked for, though a contact's free top layer can relax into one. The sheet can shift one thin slab's work function by up to about 0.3 eV.", "caution": "Some of these results are doubtful; see the notes after them.", "definitions": "The electron barrier is the sheet's conduction edge less the Fermi level, and the hole barrier the Fermi level less its valence edge. The spacing is between the two facing planes of atoms. The work of separation parts the two without letting either relax.", "free_sheet": {"structure": "2H", "lattice_A": [3.539, 3.539], "ionisation_energy_eV": 5.079, "electron_affinity_eV": 3.703}, "values": {"electron_barrier_eV": 0.697, "hole_barrier_eV": 0.679, "work_function_of_slab_underside_eV": 5.011, "vacuum_level_change_on_adding_sheet_eV": -0.683, "rigid_work_of_separation_J_per_m2": 1.332, "spacing_between_outer_planes_A": 2.387}, "cells": [{"contact_thickness": "5 planes", "contact_strains": [-0.0063, -0.0063], "area_A2": 97.61, "weight": 0.5, "values": {"electron_barrier_eV": 0.694, "hole_barrier_eV": 0.682, "work_function_of_slab_underside_eV": 5.011, "vacuum_level_change_on_adding_sheet_eV": -0.683, "rigid_work_of_separation_J_per_m2": 1.317, "spacing_between_outer_planes_A": 2.393}, "largest_force_eV_per_A": 0.013, "structure_from_learned_potential": {"cell_A": [[10.616, 0.0, 0.0], [-5.308, 9.194, 0.0], [0.0, 0.0, 27.9]], "symbols": ["Mo", "Te", "Te", "Mo", "Te", "Te", "Mo", "Te", "Te", "Mo", "Te", "Te", "Mo", "Te", "Te", "Mo", "Te", "Te", "Mo", "Te", "Te", "Mo", "Te", "Te", "Mo", "Te", "Te", "Ni", "Ni", "Ni", "Ni", "Ni", "Ni", "Ni", "Ni", "Ni", "Ni", "Ni", "Ni", "Ni", "Ni", "Ni", "Ni", "Ni", "Ni", "Ni", "Ni", "Ni", "Ni", "Ni", "Ni", "Ni", "Ni", "Ni", "Ni", "Ni", "Ni", "Ni", "Ni", "Ni", "Ni", "Ni", "Ni", "Ni", "Ni", "Ni", "Ni", "Ni", "Ni", "Ni", "Ni", "Ni", "Ni", "Ni", "Ni", "Ni", "Ni", "Ni", "Ni", "Ni", "Ni", "Ni", "Ni", "Ni", "Ni", "Ni", "Ni", "Ni", "Ni", "Ni", "Ni", "Ni", "Ni", "Ni", "Ni", "Ni", "Ni", "Ni", "Ni", "Ni", "Ni", "Ni", "Ni", "Ni", "Ni", "Ni", "Ni", "Ni", "Ni", "Ni", "Ni", "Ni", "Ni", "Ni", "Ni", "Ni", "Ni", "Ni", "Ni", "Ni", "Ni", "Ni"], "positions_A": [[0.801, 8.61, 19.129], [0.79, 10.674, 20.898], [0.788, 10.658, 17.352], [-0.992, 11.702, 19.118], [-0.981, 13.735, 20.892], [-0.962, 13.708, 17.234], [-2.748, 14.729, 19.094], [-2.738, 16.771, 20.892], [-2.779, 16.767, 17.277], [4.317, 8.618, 19.097], [4.318, 10.654, 20.893], [4.304, 10.653, 17.237], [2.57, 11.703, 19.113], [2.549, 13.733, 20.894], [2.562, 13.746, 17.244], [0.783, 14.746, 19.09], [0.765, 16.776, 20.892], [0.774, 16.811, 17.253], [7.835, 8.609, 19.124], [7.848, 10.661, 20.897], [7.866, 10.654, 17.328], [6.071, 11.682, 19.108], [6.102, 13.715, 20.892], [6.094, 13.713, 17.245], [4.327, 14.722, 19.113], [4.322, 16.776, 20.9], [4.319, 16.795, 17.361], [-3.078, 8.216, 14.978], [-2.79, 5.799, 14.98], [-0.837, 7.259, 14.959], [1.121, 8.712, 14.97], [-0.546, 4.838, 14.981], [1.403, 6.291, 14.993], [3.354, 7.743, 14.955], [-0.277, 2.412, 14.972], [1.677, 3.868, 14.969], [3.632, 5.324, 14.96], [5.587, 6.769, 14.959], [-0.002, -0.003, 14.994], [1.96, 1.447, 14.956], [3.909, 2.902, 14.982], [5.864, 4.353, 14.991], [4.186, 0.481, 14.976], [6.144, 1.928, 14.962], [8.099, 3.389, 14.97], [8.385, 0.971, 14.981], [1.397, 0.161, 12.976], [-3.632, 6.936, 12.976], [-1.676, 8.388, 12.976], [5.588, 0.645, 12.976], [-1.397, 5.968, 12.976], [0.559, 7.42, 12.976], [2.514, 8.871, 12.976], [-1.118, 3.549, 12.976], [0.838, 5.0, 12.976], [2.794, 6.452, 12.976], [4.749, 7.904, 12.976], [9.778, 1.129, 12.976], [1.118, 2.581, 12.976], [3.073, 4.032, 12.976], [5.029, 5.484, 12.976], [3.352, 1.613, 12.976], [5.308, 3.065, 12.976], [7.264, 4.516, 12.976], [7.543, 2.097, 12.976], [0.559, 1.29, 10.973], [-4.47, 8.065, 10.973], [2.794, 0.323, 10.973], [4.749, 1.774, 10.973], [-2.235, 7.097, 10.973], [-0.279, 8.549, 10.973], [6.984, 0.806, 10.973], [-1.956, 4.678, 10.973], [0.0, 6.129, 10.973], [1.956, 7.581, 10.973], [3.911, 9.033, 10.973], [8.94, 2.258, 10.973], [0.279, 3.71, 10.973], [2.235, 5.162, 10.973], [4.191, 6.613, 10.973], [2.514, 2.742, 10.973], [4.47, 4.194, 10.973], [6.426, 5.646, 10.973], [6.705, 3.226, 10.973], [-0.279, 2.42, 8.98], [0.0, 0.0, 8.98], [1.956, 1.452, 8.98], [3.911, 2.903, 8.98], [-3.073, 8.226, 8.98], [4.191, 0.484, 8.98], [6.146, 1.936, 8.98], [-2.794, 5.807, 8.98], [-0.838, 7.258, 8.98], [1.118, 8.71, 8.98], [8.381, 0.968, 8.98], [8.102, 3.387, 8.98], [-0.559, 4.839, 8.98], [1.397, 6.291, 8.98], [3.352, 7.742, 8.98], [1.676, 3.871, 8.98], [3.632, 5.323, 8.98], [5.588, 6.775, 8.98], [5.867, 4.355, 8.98], [-1.118, 3.549, 7.0], [9.778, 1.129, 7.0], [1.118, 2.581, 7.0], [3.073, 4.032, 7.0], [1.397, 0.161, 7.0], [3.352, 1.613, 7.0], [5.308, 3.065, 7.0], [-3.632, 6.936, 7.0], [-1.676, 8.388, 7.0], [5.588, 0.645, 7.0], [7.543, 2.097, 7.0], [7.264, 4.516, 7.0], [-1.397, 5.968, 7.0], [0.559, 7.42, 7.0], [2.514, 8.871, 7.0], [0.838, 5.0, 7.0], [2.794, 6.452, 7.0], [4.749, 7.904, 7.0], [5.029, 5.484, 7.0]]}, "structure_after_dft": {"cell_A": [[10.616, 0.0, 0.0], [-5.308, 9.194, 0.0], [0.0, 0.0, 27.9]], "symbols": ["Mo", "Te", "Te", "Mo", "Te", "Te", "Mo", "Te", "Te", "Mo", "Te", "Te", "Mo", "Te", "Te", "Mo", "Te", "Te", "Mo", "Te", "Te", "Mo", "Te", "Te", "Mo", "Te", "Te", "Ni", "Ni", "Ni", "Ni", "Ni", "Ni", "Ni", "Ni", "Ni", "Ni", "Ni", "Ni", "Ni", "Ni", "Ni", "Ni", "Ni", "Ni", "Ni", "Ni", "Ni", "Ni", "Ni", "Ni", "Ni", "Ni", "Ni", "Ni", "Ni", "Ni", "Ni", "Ni", "Ni", "Ni", "Ni", "Ni", "Ni", "Ni", "Ni", "Ni", "Ni", "Ni", "Ni", "Ni", "Ni", "Ni", "Ni", "Ni", "Ni", "Ni", "Ni", "Ni", "Ni", "Ni", "Ni", "Ni", "Ni", "Ni", "Ni", "Ni", "Ni", "Ni", "Ni", "Ni", "Ni", "Ni", "Ni", "Ni", "Ni", "Ni", "Ni", "Ni", "Ni", "Ni", "Ni", "Ni", "Ni", "Ni", "Ni", "Ni", "Ni", "Ni", "Ni", "Ni", "Ni", "Ni", "Ni", "Ni", "Ni", "Ni", "Ni", "Ni", "Ni", "Ni", "Ni"], "positions_A": [[0.794, 8.613, 19.18], [0.783, 10.669, 20.962], [0.782, 10.671, 17.418], [-0.999, 11.699, 19.176], [-0.99, 13.729, 20.968], [-0.979, 13.722, 17.33], [-2.755, 14.731, 19.17], [-2.749, 16.779, 20.963], [-2.759, 16.773, 17.369], [4.32, 8.619, 19.17], [4.315, 10.655, 20.968], [4.301, 10.652, 17.313], [2.566, 11.695, 19.177], [2.546, 13.726, 20.966], [2.552, 13.741, 17.325], [0.777, 14.741, 19.168], [0.77, 16.778, 20.965], [0.769, 16.788, 17.347], [7.842, 8.602, 19.179], [7.845, 10.658, 20.962], [7.847, 10.652, 17.404], [6.065, 11.68, 19.176], [6.092, 13.716, 20.966], [6.095, 13.712, 17.325], [4.323, 14.721, 19.177], [4.321, 16.777, 20.965], [4.323, 16.781, 17.426], [-3.084, 8.217, 14.947], [-2.791, 5.794, 14.978], [-0.846, 7.273, 14.992], [1.123, 8.71, 14.938], [-0.542, 4.834, 14.967], [1.394, 6.295, 14.961], [3.332, 7.733, 14.983], [-0.289, 2.408, 14.973], [1.668, 3.878, 14.978], [3.65, 5.313, 14.975], [5.589, 6.793, 14.979], [0.006, 0.004, 14.96], [1.977, 1.451, 14.988], [3.909, 2.911, 14.945], [5.859, 4.346, 14.966], [4.19, 0.484, 14.947], [6.146, 1.916, 14.99], [8.098, 3.405, 14.974], [8.394, 0.97, 14.975], [1.397, 0.161, 12.971], [-3.632, 6.936, 12.971], [-1.676, 8.388, 12.971], [5.588, 0.645, 12.971], [-1.397, 5.968, 12.971], [0.559, 7.42, 12.971], [2.514, 8.871, 12.971], [-1.118, 3.549, 12.971], [0.838, 5.0, 12.971], [2.794, 6.452, 12.971], [4.749, 7.904, 12.971], [9.778, 1.129, 12.971], [1.118, 2.581, 12.971], [3.073, 4.032, 12.971], [5.029, 5.484, 12.971], [3.352, 1.613, 12.971], [5.308, 3.065, 12.971], [7.264, 4.516, 12.971], [7.543, 2.097, 12.971], [0.559, 1.29, 10.96], [-4.47, 8.065, 10.96], [2.794, 0.323, 10.96], [4.749, 1.774, 10.96], [-2.235, 7.097, 10.96], [-0.279, 8.549, 10.96], [6.984, 0.806, 10.96], [-1.956, 4.678, 10.96], [0.0, 6.129, 10.96], [1.956, 7.581, 10.96], [3.911, 9.033, 10.96], [8.94, 2.258, 10.96], [0.279, 3.71, 10.96], [2.235, 5.162, 10.96], [4.191, 6.613, 10.96], [2.514, 2.742, 10.96], [4.47, 4.194, 10.96], [6.426, 5.646, 10.96], [6.705, 3.226, 10.96], [-0.279, 2.42, 8.954], [0.0, 0.0, 8.954], [1.956, 1.452, 8.954], [3.911, 2.903, 8.954], [-3.073, 8.226, 8.954], [4.191, 0.484, 8.954], [6.146, 1.936, 8.954], [-2.794, 5.807, 8.954], [-0.838, 7.258, 8.954], [1.118, 8.71, 8.954], [8.381, 0.968, 8.954], [8.102, 3.387, 8.954], [-0.559, 4.839, 8.954], [1.397, 6.291, 8.954], [3.352, 7.742, 8.954], [1.676, 3.871, 8.954], [3.632, 5.323, 8.954], [5.588, 6.775, 8.954], [5.867, 4.355, 8.954], [-1.118, 3.549, 6.964], [9.778, 1.129, 6.964], [1.118, 2.581, 6.964], [3.073, 4.032, 6.964], [1.397, 0.161, 6.964], [3.352, 1.613, 6.964], [5.308, 3.065, 6.964], [-3.632, 6.936, 6.964], [-1.676, 8.388, 6.964], [5.588, 0.645, 6.964], [7.543, 2.097, 6.964], [7.264, 4.516, 6.964], [-1.397, 5.968, 6.964], [0.559, 7.42, 6.964], [2.514, 8.871, 6.964], [0.838, 5.0, 6.964], [2.794, 6.452, 6.964], [4.749, 7.904, 6.964], [5.029, 5.484, 6.964]]}}, {"contact_thickness": "6 planes", "contact_strains": [-0.0063, -0.0063], "area_A2": 97.61, "weight": 0.5, "values": {"electron_barrier_eV": 0.7, "hole_barrier_eV": 0.676, "work_function_of_slab_underside_eV": 5.01, "vacuum_level_change_on_adding_sheet_eV": -0.684, "rigid_work_of_separation_J_per_m2": 1.347, "spacing_between_outer_planes_A": 2.382}, "largest_force_eV_per_A": 0.009, "structure_from_learned_potential": {"cell_A": [[10.616, 0.0, 0.0], [-5.308, 9.194, 0.0], [0.0, 0.0, 29.902]], "symbols": ["Mo", "Te", "Te", "Mo", "Te", "Te", "Mo", "Te", "Te", "Mo", "Te", "Te", "Mo", "Te", "Te", "Mo", "Te", "Te", "Mo", "Te", "Te", "Mo", "Te", "Te", "Mo", "Te", "Te", "Ni", "Ni", "Ni", "Ni", "Ni", "Ni", "Ni", "Ni", "Ni", "Ni", "Ni", "Ni", "Ni", "Ni", "Ni", "Ni", "Ni", "Ni", "Ni", "Ni", "Ni", "Ni", "Ni", "Ni", "Ni", "Ni", "Ni", "Ni", "Ni", "Ni", "Ni", "Ni", "Ni", "Ni", "Ni", "Ni", "Ni", "Ni", "Ni", "Ni", "Ni", "Ni", "Ni", "Ni", "Ni", "Ni", "Ni", "Ni", "Ni", "Ni", "Ni", "Ni", "Ni", "Ni", "Ni", "Ni", "Ni", "Ni", "Ni", "Ni", "Ni", "Ni", "Ni", "Ni", "Ni", "Ni", "Ni", "Ni", "Ni", "Ni", "Ni", "Ni", "Ni", "Ni", "Ni", "Ni", "Ni", "Ni", "Ni", "Ni", "Ni", "Ni", "Ni", "Ni", "Ni", "Ni", "Ni", "Ni", "Ni", "Ni", "Ni", "Ni", "Ni", "Ni", "Ni", "Ni", "Ni", "Ni", "Ni", "Ni", "Ni", "Ni", "Ni", "Ni", "Ni", "Ni", "Ni", "Ni", "Ni", "Ni", "Ni", "Ni", "Ni", "Ni"], "positions_A": [[0.794, 8.613, 21.132], [0.783, 10.677, 22.901], [0.781, 10.661, 19.355], [-0.999, 11.706, 21.12], [-0.988, 13.739, 22.894], [-0.968, 13.711, 19.237], [-2.756, 14.732, 21.097], [-2.746, 16.774, 22.894], [-2.788, 16.77, 19.278], [4.308, 8.622, 21.099], [4.31, 10.658, 22.896], [4.295, 10.657, 19.24], [2.562, 11.707, 21.115], [2.542, 13.737, 22.897], [2.555, 13.75, 19.246], [0.776, 14.752, 21.093], [0.757, 16.78, 22.894], [0.766, 16.816, 19.255], [7.827, 8.613, 21.126], [7.84, 10.666, 22.9], [7.858, 10.658, 19.332], [6.063, 11.686, 21.11], [6.095, 13.719, 22.894], [6.086, 13.717, 19.247], [4.32, 14.726, 21.116], [4.314, 16.78, 22.902], [4.311, 16.8, 19.362], [-3.076, 8.219, 16.979], [-2.789, 5.802, 16.982], [-0.836, 7.261, 16.961], [1.122, 8.714, 16.971], [-0.545, 4.84, 16.983], [1.404, 6.292, 16.994], [3.355, 7.745, 16.958], [-0.276, 2.414, 16.975], [1.678, 3.87, 16.973], [3.633, 5.325, 16.962], [5.588, 6.771, 16.962], [-0.0, -0.001, 16.996], [1.962, 1.449, 16.958], [3.91, 2.904, 16.982], [5.865, 4.355, 16.992], [4.188, 0.483, 16.976], [6.145, 1.93, 16.964], [8.1, 3.391, 16.973], [8.386, 0.973, 16.984], [1.397, 0.161, 14.979], [-3.632, 6.936, 14.979], [-1.676, 8.388, 14.979], [5.588, 0.645, 14.979], [-1.397, 5.968, 14.979], [0.559, 7.42, 14.979], [2.514, 8.871, 14.979], [-1.118, 3.549, 14.979], [0.838, 5.0, 14.979], [2.794, 6.452, 14.979], [4.749, 7.904, 14.979], [9.778, 1.129, 14.979], [1.118, 2.581, 14.979], [3.073, 4.032, 14.979], [5.029, 5.484, 14.979], [3.352, 1.613, 14.979], [5.308, 3.065, 14.979], [7.264, 4.516, 14.979], [7.543, 2.097, 14.979], [0.559, 1.29, 12.976], [-4.47, 8.065, 12.976], [2.794, 0.323, 12.976], [4.749, 1.774, 12.976], [-2.235, 7.097, 12.976], [-0.279, 8.549, 12.976], [6.984, 0.806, 12.976], [-1.956, 4.678, 12.976], [0.0, 6.129, 12.976], [1.956, 7.581, 12.976], [3.911, 9.033, 12.976], [8.94, 2.258, 12.976], [0.279, 3.71, 12.976], [2.235, 5.162, 12.976], [4.191, 6.613, 12.976], [2.514, 2.742, 12.976], [4.47, 4.194, 12.976], [6.426, 5.646, 12.976], [6.705, 3.226, 12.976], [-0.279, 2.42, 10.972], [0.0, 0.0, 10.972], [1.956, 1.452, 10.972], [3.911, 2.903, 10.972], [-3.073, 8.226, 10.972], [4.191, 0.484, 10.972], [6.146, 1.936, 10.972], [-2.794, 5.807, 10.972], [-0.838, 7.258, 10.972], [1.118, 8.71, 10.972], [8.381, 0.968, 10.972], [8.102, 3.387, 10.972], [-0.559, 4.839, 10.972], [1.397, 6.291, 10.972], [3.352, 7.742, 10.972], [1.676, 3.871, 10.972], [3.632, 5.323, 10.972], [5.588, 6.775, 10.972], [5.867, 4.355, 10.972], [-1.118, 3.549, 8.98], [9.778, 1.129, 8.98], [1.118, 2.581, 8.98], [3.073, 4.032, 8.98], [1.397, 0.161, 8.98], [3.352, 1.613, 8.98], [5.308, 3.065, 8.98], [-3.632, 6.936, 8.98], [-1.676, 8.388, 8.98], [5.588, 0.645, 8.98], [7.543, 2.097, 8.98], [7.264, 4.516, 8.98], [-1.397, 5.968, 8.98], [0.559, 7.42, 8.98], [2.514, 8.871, 8.98], [0.838, 5.0, 8.98], [2.794, 6.452, 8.98], [4.749, 7.904, 8.98], [5.029, 5.484, 8.98], [-1.956, 4.678, 7.0], [8.94, 2.258, 7.0], [0.279, 3.71, 7.0], [2.235, 5.162, 7.0], [0.559, 1.29, 7.0], [2.514, 2.742, 7.0], [4.47, 4.194, 7.0], [-4.47, 8.065, 7.0], [2.794, 0.323, 7.0], [4.749, 1.774, 7.0], [6.705, 3.226, 7.0], [6.426, 5.646, 7.0], [-2.235, 7.097, 7.0], [-0.279, 8.549, 7.0], [6.984, 0.806, 7.0], [0.0, 6.129, 7.0], [1.956, 7.581, 7.0], [3.911, 9.033, 7.0], [4.191, 6.613, 7.0]]}, "structure_after_dft": {"cell_A": [[10.616, 0.0, 0.0], [-5.308, 9.194, 0.0], [0.0, 0.0, 29.902]], "symbols": ["Mo", "Te", "Te", "Mo", "Te", "Te", "Mo", "Te", "Te", "Mo", "Te", "Te", "Mo", "Te", "Te", "Mo", "Te", "Te", "Mo", "Te", "Te", "Mo", "Te", "Te", "Mo", "Te", "Te", "Ni", "Ni", "Ni", "Ni", "Ni", "Ni", "Ni", "Ni", "Ni", "Ni", "Ni", "Ni", "Ni", "Ni", "Ni", "Ni", "Ni", "Ni", "Ni", "Ni", "Ni", "Ni", "Ni", "Ni", "Ni", "Ni", "Ni", "Ni", "Ni", "Ni", "Ni", "Ni", "Ni", "Ni", "Ni", "Ni", "Ni", "Ni", "Ni", "Ni", "Ni", "Ni", "Ni", "Ni", "Ni", "Ni", "Ni", "Ni", "Ni", "Ni", "Ni", "Ni", "Ni", "Ni", "Ni", "Ni", "Ni", "Ni", "Ni", "Ni", "Ni", "Ni", "Ni", "Ni", "Ni", "Ni", "Ni", "Ni", "Ni", "Ni", "Ni", "Ni", "Ni", "Ni", "Ni", "Ni", "Ni", "Ni", "Ni", "Ni", "Ni", "Ni", "Ni", "Ni", "Ni", "Ni", "Ni", "Ni", "Ni", "Ni", "Ni", "Ni", "Ni", "Ni", "Ni", "Ni", "Ni", "Ni", "Ni", "Ni", "Ni", "Ni", "Ni", "Ni", "Ni", "Ni", "Ni", "Ni", "Ni", "Ni", "Ni", "Ni", "Ni", "Ni"], "positions_A": [[0.786, 8.616, 21.175], [0.776, 10.673, 22.958], [0.774, 10.672, 19.415], [-1.006, 11.702, 21.171], [-0.997, 13.733, 22.961], [-0.985, 13.724, 19.326], [-2.762, 14.735, 21.162], [-2.756, 16.782, 22.958], [-2.771, 16.776, 19.363], [4.31, 8.621, 21.163], [4.307, 10.659, 22.961], [4.294, 10.654, 19.308], [2.558, 11.698, 21.169], [2.538, 13.729, 22.959], [2.544, 13.744, 19.32], [0.769, 14.746, 21.16], [0.761, 16.782, 22.959], [0.762, 16.795, 19.342], [7.834, 8.606, 21.174], [7.836, 10.662, 22.957], [7.842, 10.655, 19.4], [6.058, 11.683, 21.167], [6.084, 13.719, 22.958], [6.087, 13.716, 19.319], [4.316, 14.726, 21.17], [4.313, 16.78, 22.961], [4.314, 16.786, 19.423], [-3.083, 8.217, 16.954], [-2.792, 5.793, 16.984], [-0.846, 7.272, 16.996], [1.124, 8.71, 16.944], [-0.543, 4.835, 16.974], [1.395, 6.294, 16.971], [3.335, 7.733, 16.987], [-0.287, 2.409, 16.978], [1.668, 3.877, 16.982], [3.649, 5.315, 16.98], [5.588, 6.791, 16.984], [0.005, 0.004, 16.97], [1.974, 1.452, 16.992], [3.908, 2.911, 16.953], [5.86, 4.347, 16.975], [4.189, 0.484, 16.951], [6.146, 1.918, 16.995], [8.098, 3.403, 16.98], [8.394, 0.971, 16.982], [1.397, 0.161, 14.978], [-3.632, 6.936, 14.978], [-1.676, 8.388, 14.978], [5.588, 0.645, 14.978], [-1.397, 5.968, 14.978], [0.559, 7.42, 14.978], [2.514, 8.871, 14.978], [-1.118, 3.549, 14.978], [0.838, 5.0, 14.978], [2.794, 6.452, 14.978], [4.749, 7.904, 14.978], [9.778, 1.129, 14.978], [1.118, 2.581, 14.978], [3.073, 4.032, 14.978], [5.029, 5.484, 14.978], [3.352, 1.613, 14.978], [5.308, 3.065, 14.978], [7.264, 4.516, 14.978], [7.543, 2.097, 14.978], [0.559, 1.29, 12.971], [-4.47, 8.065, 12.971], [2.794, 0.323, 12.971], [4.749, 1.774, 12.971], [-2.235, 7.097, 12.971], [-0.279, 8.549, 12.971], [6.984, 0.806, 12.971], [-1.956, 4.678, 12.971], [0.0, 6.129, 12.971], [1.956, 7.581, 12.971], [3.911, 9.033, 12.971], [8.94, 2.258, 12.971], [0.279, 3.71, 12.971], [2.235, 5.162, 12.971], [4.191, 6.613, 12.971], [2.514, 2.742, 12.971], [4.47, 4.194, 12.971], [6.426, 5.646, 12.971], [6.705, 3.226, 12.971], [-0.279, 2.42, 10.96], [0.0, 0.0, 10.96], [1.956, 1.452, 10.96], [3.911, 2.903, 10.96], [-3.073, 8.226, 10.96], [4.191, 0.484, 10.96], [6.146, 1.936, 10.96], [-2.794, 5.807, 10.96], [-0.838, 7.258, 10.96], [1.118, 8.71, 10.96], [8.381, 0.968, 10.96], [8.102, 3.387, 10.96], [-0.559, 4.839, 10.96], [1.397, 6.291, 10.96], [3.352, 7.742, 10.96], [1.676, 3.871, 10.96], [3.632, 5.323, 10.96], [5.588, 6.775, 10.96], [5.867, 4.355, 10.96], [-1.118, 3.549, 8.954], [9.778, 1.129, 8.954], [1.118, 2.581, 8.954], [3.073, 4.032, 8.954], [1.397, 0.161, 8.954], [3.352, 1.613, 8.954], [5.308, 3.065, 8.954], [-3.632, 6.936, 8.954], [-1.676, 8.388, 8.954], [5.588, 0.645, 8.954], [7.543, 2.097, 8.954], [7.264, 4.516, 8.954], [-1.397, 5.968, 8.954], [0.559, 7.42, 8.954], [2.514, 8.871, 8.954], [0.838, 5.0, 8.954], [2.794, 6.452, 8.954], [4.749, 7.904, 8.954], [5.029, 5.484, 8.954], [-1.956, 4.678, 6.966], [8.94, 2.258, 6.966], [0.279, 3.71, 6.966], [2.235, 5.162, 6.966], [0.559, 1.29, 6.966], [2.514, 2.742, 6.966], [4.47, 4.194, 6.966], [-4.47, 8.065, 6.966], [2.794, 0.323, 6.966], [4.749, 1.774, 6.966], [6.705, 3.226, 6.966], [6.426, 5.646, 6.966], [-2.235, 7.097, 6.966], [-0.279, 8.549, 6.966], [6.984, 0.806, 6.966], [0.0, 6.129, 6.966], [1.956, 7.581, 6.966], [3.911, 9.033, 6.966], [4.191, 6.613, 6.966]]}}], "notes_on_the_results": {"notes": ["the sheet is chemically bound, by over 1 J/m², so mixed states may lie in its gap, and the barriers only say where the free sheet's edges would lie"]}, "run_times": ["starting structure from the learned potential PET-MAD, 2 runs (122 to 141 atoms): 40 to 44 s each on 16 vCPUs (Intel Xeon).", "r²SCAN+rVV10 relaxation in our DFT code, 2 runs (122 to 141 atoms): 1,633 to 3,222 s each on 60 vCPUs (AMD EPYC).", "r²SCAN+rVV10 single point in our DFT code, 2 runs (122 to 141 atoms): 2,505 to 13,705 s each on 60 vCPUs (AMD EPYC).", "r²SCAN+rVV10 single points on the whole and its two parts in our DFT code, 2 runs (122 to 141 atoms): 2,667 to 2,973 s each on 60 vCPUs (AMD EPYC)."]}